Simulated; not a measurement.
{"formula": "CsTlMo2O8", "space_group": "P-3m1", "property": "Bader charges", "method": {"name": "r²SCAN, with Bader's analysis of the density", "program": "our DFT code", "known_error": "In our tests on over 100 crystals, our DFT code's and VASP's mean charges of an element differed by 0.01 e in the median, and by about 0.3 e at most, in perchlorates, where our DFT code's match a calculation with all the electrons."}, "notes": ["Sites are numbered by element in the order of the structure's list, and are given only where an element's atoms differ by 0.05 e or more.", "A Bader charge is not an oxidation state: in a salt it's usually smaller, and in an alloy it also counts how the atoms share the space.", "Our own script averages the atoms' charges, and gives any maximum of the density on a bond between two like atoms of a non-metal or metalloid to those atoms.", "The values leave out spin–orbit coupling.", "The remaining notes are on the crystal's structure and ground state.", "In a wide-gap oxide of Ti, V, Nb, Ta, Mo or W, the gap in r²SCAN is typically 0 to 15% below the measured edge of absorption, by our tests."], "caution": "The crystal's structure or ground state is in some doubt; see the notes after the results.", "values": {"mean_charges_e": {"Cs": 0.92, "Tl": 1.87, "Mo": 2.72, "O": -1.03}, "charges_of_unlike_sites_e": {"O1": -0.95, "O2": -1.06}, "mean_basin_volumes_Å3": {"Cs": 36.2, "Tl": 15.2, "Mo": 11.7, "O": 19.2}}, "structure": {"cell": {"a": 5.96, "c": 8.17}, "sites": [["Cs", "1a", 0, 0, 0], ["Tl", "1b", 0, 0, 0.5], ["Mo", "2d", "1/3", "2/3", 0.2669], ["O", "2d", "1/3", "2/3", 0.0564], ["O", "6i", 0.1693, 0.8307, 0.3335]], "relaxed_in": "r²SCAN", "starting_structure": "a calculated one from the Open Quantum Materials Database"}, "ground_state": {"method": "r²SCAN", "program": "our DFT code", "energy_above_hull_meV_per_atom": 10, "magnetic_order": "none"}, "notes_on_the_results": {"notes": ["The basins leave out 9% of the cell, where the density is under 0.001 electrons per bohr³.", "The remaining notes are on the crystal's structure and ground state.", "The crystal lies 10 meV per atom above another structure of this formula, one built by analogy with a form of CsYMo₂O₈, in space group Pccm."]}, "run_times": {"this_property": ["Our DFT code, r²SCAN single point with Bader charges (12 atoms, 240 k-points): 19 s on 4 vCPUs (Intel Xeon)."]}}